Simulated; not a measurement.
{"formula": "HfTiO4", "space_group": "P-1", "property": "electronic permittivity and Born charges", "method": {"name": "HSE06 perturbation theory, with the ions held, on the structure from r²SCAN", "program": "dft", "known_error": "In our tests of HSE06 on 19 crystals without moments, the electronic permittivity was typically 2% from the measured one, and at worst 35% too low."}, "notes": ["Those differ slightly, which adds to the error of any difference between the runs, and can by itself fail a check.", "The indices and the reflectance, at normal incidence, hold well below the gap and above the vibrations, and the polarisability is by Clausius and Mossotti's relation. A single permittivity is a mean over directions, and the single index and the reflectance follow from the mean electronic permittivity. The principal indices are listed lowest first, and the birefringence is their spread.", "Tensors have x along a and y in the plane of a and b, and a Born tensor is that of the atom at its site's listed position, with a row for each direction of the field. An element's sites are numbered in the structure's order.", "The structure's stability wasn't tested in HSE06.", "The values leave out spin–orbit coupling.", "The remaining notes are on the crystal's structure and ground state.", "In a wide-gap oxide of Ti, V, Nb, Ta, Mo or W, the gap in r²SCAN is typically 0 to 15% below the measured edge of absorption, by our tests."], "caution": "Some of these results are doubtful; see the notes after them.", "values": {"electronic_permittivity": 4.89, "refractive_index": 2.21, "principal_refractive_indices": [2.151, 2.211, 2.268], "birefringence": 0.117, "reflectance_below_the_gap": 0.142, "electronic_polarisability_Å3_per_formula_unit": 8.77, "electronic_permittivity_tensor": [[5.1, 0.08, 0.07], [0.08, 4.91, 0.03], [0.07, 0.03, 4.64]], "born_charges_e": [{"site": "Hf", "mean": 5.47, "tensor": [[5.8, -0.16, 0.12], [-0.11, 5.58, -0.04], [0.26, -0.08, 5.03]]}, {"site": "Ti", "mean": 5.2, "tensor": [[5.51, 0.3, 0.1], [0.27, 5.24, 0.17], [-0.02, 0.19, 4.84]]}, {"site": "O1", "mean": -2.7, "tensor": [[-2.87, -1.22, 1.11], [-1.07, -2.72, 0.03], [1.16, 0.2, -2.5]]}, {"site": "O2", "mean": -2.74, "tensor": [[-2.92, -0.82, -1.04], [-0.96, -2.58, 0.03], [-1.07, -0.04, -2.72]]}, {"site": "O3", "mean": -2.62, "tensor": [[-2.83, 0.7, 0.29], [0.74, -2.67, 0.07], [0.27, -0.01, -2.35]]}, {"site": "O4", "mean": -2.61, "tensor": [[-2.69, 1.2, -0.59], [1.12, -2.84, -0.25], [-0.59, -0.26, -2.31]]}]}, "measured": ["Measured on HfTiO4 (orthorhombic, Pbcn): refractive index 2.2 (film, at 550 nm, annealed, XPS Hf:Ti 0.38:0.62)."], "structure": {"cell": {"a": 4.88, "b": 5.021, "c": 5.354, "alpha": 94.65, "beta": 92.22, "gamma": 94.22}, "sites": [["Hf", "2i", 0.0248, 0.2801, 0.2184], ["Ti", "2i", 0.473, 0.2427, 0.6911], ["O", "2i", 0.218, 0.0831, 0.8826], ["O", "2i", 0.2474, 0.5915, 0.0779], ["O", "2i", 0.2557, 0.524, 0.5628], ["O", "2i", 0.291, 0.0434, 0.3849]], "relaxed_in": "r²SCAN", "starting_structure": "an ordered model of a disordered alloy, made by putting other elements into a structure from the Materials Project or the Crystallography Open Database and relaxing it with the learned potential PET-OMat"}, "ground_state": {"method": "r²SCAN", "program": "dft", "energy_above_hull_meV_per_atom": 16, "magnetic_order": "none"}, "notes_on_the_results": {"notes": ["The field's k-mesh was a little too coarse. So HSE06's response is corrected by two thirds of the change that r²SCAN shows from that mesh to a converged one, since HSE06's electronic permittivity changed by about that share in our tests. Uncorrected, the mean electronic permittivity is 4.86."]}, "run_times": {"this_property": ["HSE06 single point (12 atoms, 3×3×3 k-mesh): 10 s on 16 vCPUs (AMD EPYC).", "HSE06 DFPT permittivity and Born charges with their ground state (12 atoms, 3×3×3 k-mesh): 5.5 min on 16 vCPUs (AMD EPYC).", "r²SCAN DFPT permittivity and Born charges with their ground state (12 atoms, 3×3×3 k-mesh): 27 s on 16 vCPUs (AMD EPYC).", "r²SCAN DFPT permittivity and Born charges with their ground state (12 atoms, 80 k-points, 80-point k-mesh for the density and further k-points of its own for the field's response): 7 s on 16 vCPUs (AMD EPYC).", "Together these used 1.7 vCPU-hours."]}}